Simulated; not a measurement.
{"formula": "AlN", "space_group": "P6_3mc", "property": "relaxed structure and ground state", "method": {"name": "B3LYP", "program": "dft", "in_general": "The crystal is relaxed with density functional theory in a plane-wave PAW code, using B3LYP, a hybrid functional that was fitted to molecules, with a fifth of exact exchange, with spin. DFT starts from a learned potential's guess (PET-MAD or PET-OMat) where that lies near the starting structure, and from the starting structure too where the guess goes far. A few collinear magnetic orders are tried wherever a moment survives, and the relaxation keeps the starting symmetry unless such an order lowers it. All this is at 0 K, for perfectly ordered crystals, without zero-point energy, spin–orbit coupling, a Hubbard U or long-range dispersion forces. Here r²SCAN relaxes each crystal first and searches its magnetic orders. B3LYP then relaxes it again on a coarser k-mesh, and its energy is corrected to the usual mesh by the change that r²SCAN shows between the two. In HSE06, where we tested it, that leaves an error of about 2 meV per atom in an insulator, and up to 20 in a metal. Where both functionals give a crystal no moments and a gap of over 0.15 eV, and r²SCAN shows that the coarser mesh displaces its structure, that is corrected in the same way."}, "structure": {"cell": {"a": 3.116, "c": 5.001}, "sites": [["Al", "2b", "1/3", "2/3", 0], ["N", "2b", "1/3", "2/3", 0.3812]], "relaxed_in": "B3LYP", "starting_structure": "a measured one from the Crystallography Open Database", "before_relaxation": {"space_group": "P6_3mc", "cell": {"a": 3.111, "c": 4.978}, "sites": [["Al", "2b", "1/3", "2/3", 0], ["N", "2b", "1/3", "2/3", 0.385]]}}, "values": {"volume_Å3_per_atom": 10.51, "density_g_per_cm3": 3.24, "formation_energy_eV_per_atom": -1.688, "band_gap_eV": 6.12, "least_direct_gap_eV": 6.12, "magnetic_order": "none"}, "measured": ["Measured at an unlisted temperature: a = 3.111 Å and c = 4.978 Å (Wyckoff, Crystal Structures, volume 1, 1963; COD 9008860). The relaxed volume is 0.8% larger. In the measured cell, the relaxed fractional coordinates put every atom within 0.01 Å of its measured place."], "notes_on_the_results": {"notes": ["Relaxed AlN: space group P6_3mc, 4 atoms in the primitive cell, 10.51 Å³ per atom, 3.24 g/cm³", "Neighbours: Al has 4 N (3 at 1.89 and 1 at 1.91 Å) [AlN₄ tetrahedron]. N has 4 Al (3 at 1.89 and 1 at 1.91 Å). The shortest Al–Al distance is 3.08 Å.", "Formation energy: −1.688 eV per atom, from fcc Al (space group Fm-3m) and N₂ molecules.", "Magnetism: no moments.", "r²SCAN had relaxed the crystal to 10.40 Å³ per atom.", "Band gap (B3LYP): 6.12 eV, direct, at Γ. On this structure r²SCAN's gap is 4.79 eV, and direct."]}, "run_times": {"this_calculation": ["r²SCAN single point, 4 runs (4 atoms): from 2 s (100 k-points) to 11 s (320 k-points, spin-polarised) on 4 vCPUs (Intel Xeon), summing to 24 s.", "r²SCAN relaxation (4 atoms, 320 k-points, 4 steps): 13 s on 4 vCPUs (Intel Xeon).", "B3LYP relaxation (4 atoms, 100 k-points, 4 steps): 7 s on 16 vCPUs (Intel Xeon).", "r²SCAN single point with band energies, 2 runs (4 atoms, 320 k-points): 1 s (bands at 3 k-points) and 2 s (bands at 125 k-points) on 4 vCPUs (Intel Xeon).", "B3LYP single point (4 atoms, 144 k-points): 6 s on 16 vCPUs (Intel Xeon).", "Together these used 6.1 vCPU-minutes."]}}